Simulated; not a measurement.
{"formula": "Ti4O7", "space_group": "P1", "property": "phonon spectrum", "method": {"name": "harmonic phonons by finite displacements in r²SCAN+U", "program": "The DFT code for the forces and phonopy 4.13 for the interpolation, with our own scripts for the force constants and sums", "known_error": "In our tests of r²SCAN on magnetic insulators, mostly with a U, the highest optical frequency at Γ, without any longitudinal shift, was typically 1% from the measured one and at worst 35% (17 crystals), and the entropy, which lacks the spins' part, up to 22% too low (4)."}, "notes": ["The force constants are from frozen waves at 8 distinct wavevectors, on a superlattice that is at least 11 Å across.", "The LO–TO splitting is from Born charges and ε∞ found by perturbation theory with PBEsol+U, on the crystal as relaxed in PBEsol+U, with a U of 4 eV on Ti, so the longitudinal modes and the highest frequency are less sure than the rest.", "The optical frequencies at Γ are without the shift of the longitudinal modes.", "The sums over the modes are given whether or not the crystal survives to each temperature, and leave out anharmonicity, thermal expansion and the spins' part.", "An instability between the calculated wavevectors could be missed, as could a weak one to a uniform strain.", "The Debye temperature is that of a Debye spectrum with the same mean frequency, and can lie far from the usual one, which rests on the sound waves.", "The dispersion's lines are in the reciprocal axes of the conventional cell, and run from Γ up to the wave that doubles the primitive cell. A point with * is interpolated, which is least sure for the lowest branches, and can make a real mode imaginary. At ζ = 0 the longitudinal modes have their shift for that direction.", "Wavevectors q are in the reciprocal axes of the conventional cell.", "The remaining notes are on the crystal's structure and ground state.", "r²SCAN+U can choose the wrong magnetic order, or give one to a crystal that really has none.", "A U can give moments to a compound with one d electron that really has none, as it does the metal SrVO₃, and VO₂, whose ions really pair.", "With a U, an order of the d orbitals can distort a crystal far more than it really does."], "caution": "Some of these results are doubtful; see the notes after them.", "structure": {"cell": {"a": 5.651, "b": 6.948, "c": 7.137, "alpha": 63.93, "beta": 71.26, "gamma": 75.49}, "sites": [["Ti", "1a", 0, 0, 0], ["Ti", "1a", 0.0019, 0.9983, 0.5056], ["Ti", "1a", 0.0876, 0.5311, 0.334], ["Ti", "1a", 0.1042, 0.5248, 0.8341], ["Ti", "1a", 0.4652, 0.7335, 0.351], ["Ti", "1a", 0.4862, 0.7198, 0.8498], ["Ti", "1a", 0.5522, 0.2503, 0.691], ["Ti", "1a", 0.5695, 0.2664, 0.1851], ["O", "1a", 0.0874, 0.6773, 0.0304], ["O", "1a", 0.1194, 0.8453, 0.2877], ["O", "1a", 0.1999, 0.2548, 0.3262], ["O", "1a", 0.2588, 0.4584, 0.567], ["O", "1a", 0.3143, 0.7944, 0.608], ["O", "1a", 0.372, 0.0201, 0.852], ["O", "1a", 0.4607, 0.402, 0.8905], ["O", "1a", 0.4905, 0.5708, 0.1686], ["O", "1a", 0.6283, 0.9742, 0.1854], ["O", "1a", 0.6701, 0.1694, 0.4395], ["O", "1a", 0.7458, 0.5342, 0.4554], ["O", "1a", 0.826, 0.7398, 0.7141], ["O", "1a", 0.8761, 0.1113, 0.7449], ["O", "1a", 0.9117, 0.2972, 0.0151]], "relaxed_in": "r²SCAN+U (U = 1.4 eV on Ti)", "starting_structure": "a measured one from the Crystallography Open Database"}, "values": {"has_imaginary_modes": false, "highest_frequency_cm-1": 823, "optical_frequencies_at_gamma_cm-1": [134, 142, 150, 165, 171, 175, 188, 194, 207, 210, 217, 229, 235, 244, 253, 262, 282, 291, 292, 297, 302, 312, 312, 331, 341, 341, 352, 359, 360, 370, 373, 383, 389, 399, 406, 411, 422, 427, 432, 434, 444, 450, 453, 459, 471, 474, 481, 490, 496, 501, 519, 540, 543, 551, 565, 566, 595, 607, 618, 649, 658, 675, 759], "highest_longitudinal_frequency_at_gamma_cm-1": 823, "frequencies_at_zone_boundary_cm-1": {"q = (1/2, 1/2, 0)": [97, 124, 128, 135, 146, 156, 162, 167, 170, 179, 197, 214, 220, 229, 230, 245, 252, 257, 265, 267, 281, 291, 298, 305, 309, 319, 327, 328, 345, 349, 355, 361, 369, 374, 378, 383, 393, 408, 416, 419, 421, 425, 435, 447, 447, 458, 464, 472, 477, 483, 489, 500, 526, 529, 535, 563, 566, 574, 581, 610, 624, 631, 650, 668, 716, 796], "q = (0, 1/2, 0)": [97, 106, 115, 116, 150, 154, 164, 176, 179, 188, 193, 197, 204, 216, 228, 233, 241, 249, 259, 263, 281, 284, 302, 308, 312, 321, 336, 342, 349, 357, 361, 368, 373, 384, 385, 398, 407, 411, 413, 422, 423, 431, 434, 442, 448, 452, 462, 471, 473, 484, 489, 510, 519, 523, 537, 550, 562, 565, 574, 604, 620, 641, 666, 675, 719, 740], "q = (1/2, 0, 0)": [98, 116, 120, 126, 144, 154, 158, 167, 184, 193, 199, 210, 217, 219, 227, 239, 241, 255, 256, 268, 277, 281, 289, 306, 310, 320, 324, 344, 351, 356, 366, 370, 374, 383, 391, 394, 399, 403, 413, 420, 427, 432, 435, 443, 449, 452, 457, 470, 470, 484, 492, 501, 517, 535, 539, 550, 562, 570, 579, 593, 620, 644, 654, 692, 731, 751], "q = (0, 0, 1/2)": [104, 111, 117, 118, 147, 154, 171, 178, 184, 190, 203, 206, 210, 227, 234, 245, 249, 255, 269, 276, 284, 292, 294, 301, 308, 319, 326, 338, 350, 351, 357, 364, 369, 371, 384, 396, 403, 406, 409, 420, 429, 431, 437, 447, 450, 452, 457, 461, 474, 488, 498, 501, 514, 516, 530, 546, 562, 566, 577, 606, 616, 637, 671, 671, 742, 752], "q = (0, 1/2, 1/2)": [105, 117, 121, 136, 157, 159, 170, 177, 186, 195, 202, 207, 214, 222, 230, 243, 254, 259, 264, 274, 279, 283, 295, 298, 308, 316, 335, 340, 344, 356, 360, 368, 372, 376, 392, 396, 399, 407, 408, 416, 419, 423, 434, 438, 449, 456, 463, 469, 475, 484, 496, 500, 508, 529, 535, 546, 563, 573, 576, 590, 621, 630, 675, 680, 719, 736], "q = (1/2, 0, 1/2)": [114, 120, 135, 140, 148, 157, 161, 179, 183, 200, 210, 214, 220, 229, 230, 234, 249, 256, 267, 269, 278, 293, 302, 310, 316, 324, 333, 338, 343, 351, 354, 366, 371, 376, 390, 395, 403, 405, 407, 409, 419, 425, 434, 438, 442, 451, 458, 462, 472, 483, 488, 505, 509, 518, 542, 554, 561, 575, 579, 602, 623, 648, 669, 679, 712, 756], "q = (1/2, 1/2, 1/2)": [122, 138, 143, 149, 161, 165, 178, 179, 184, 187, 190, 200, 217, 224, 239, 245, 252, 260, 268, 280, 286, 294, 296, 303, 307, 317, 336, 339, 340, 345, 353, 361, 363, 377, 383, 389, 396, 403, 406, 414, 421, 432, 436, 442, 446, 452, 457, 464, 472, 489, 493, 505, 514, 523, 542, 551, 557, 583, 593, 604, 615, 637, 655, 664, 752, 767]}, "dispersion_cm-1": {"(ζ, 0, 0)": {"ζ = 0": [0, 0, 0, 134, 145, 151, 166, 172, 178, 189, 196, 207, 211, 217, 230, 235, 244, 253, 263, 282, 292, 297, 300, 302, 312, 321, 334, 341, 346, 358, 360, 370, 373, 380, 384, 395, 401, 408, 415, 422, 428, 434, 441, 450, 453, 458, 468, 474, 481, 490, 496, 497, 519, 529, 541, 544, 565, 565, 583, 604, 616, 625, 658, 671, 757, 795], "ζ = 1/4*": [62, 71, 121, 131, 139, 154, 157, 164, 172, 190, 196, 204, 213, 219, 230, 239, 243, 251, 264, 273, 283, 288, 295, 297, 306, 326, 334, 340, 348, 356, 363, 368, 379, 384, 390, 394, 401, 409, 415, 418, 424, 435, 440, 445, 447, 455, 461, 470, 481, 484, 497, 503, 519, 525, 541, 549, 563, 568, 581, 592, 624, 633, 661, 677, 746, 774], "ζ = 1/2": [98, 116, 120, 126, 144, 154, 158, 167, 184, 193, 199, 210, 217, 219, 227, 239, 241, 255, 256, 268, 277, 281, 289, 306, 310, 320, 324, 344, 351, 356, 366, 370, 374, 383, 391, 394, 399, 403, 413, 420, 427, 432, 435, 443, 449, 452, 457, 470, 470, 484, 492, 501, 517, 535, 539, 550, 562, 570, 579, 593, 620, 644, 654, 692, 731, 751]}, "(0, ζ, 0)": {"ζ = 0": [0, 0, 0, 135, 147, 152, 165, 171, 175, 189, 196, 207, 211, 217, 229, 235, 247, 258, 265, 282, 292, 295, 297, 303, 312, 317, 333, 341, 346, 358, 360, 369, 372, 377, 387, 399, 406, 409, 421, 422, 431, 434, 440, 449, 452, 455, 460, 472, 475, 482, 493, 500, 516, 540, 542, 549, 551, 566, 590, 607, 617, 632, 652, 673, 755, 775], "ζ = 1/4*": [57, 58, 110, 131, 145, 153, 160, 167, 178, 183, 190, 202, 208, 215, 225, 233, 247, 251, 267, 277, 283, 290, 299, 309, 319, 324, 332, 341, 349, 354, 360, 366, 371, 378, 386, 399, 405, 410, 417, 423, 425, 432, 439, 445, 452, 452, 456, 473, 477, 479, 494, 504, 518, 531, 541, 548, 560, 564, 580, 606, 620, 639, 657, 673, 740, 756], "ζ = 1/2": [97, 106, 115, 116, 150, 154, 164, 176, 179, 188, 193, 197, 204, 216, 228, 233, 241, 249, 259, 263, 281, 284, 302, 308, 312, 321, 336, 342, 349, 357, 361, 368, 373, 384, 385, 398, 407, 411, 413, 422, 423, 431, 434, 442, 448, 452, 462, 471, 473, 484, 489, 510, 519, 523, 537, 550, 562, 565, 574, 604, 620, 641, 666, 675, 719, 740]}, "(0, 0, ζ)": {"ζ = 0": [0, 0, 0, 140, 143, 150, 166, 174, 177, 189, 195, 207, 211, 218, 230, 239, 253, 254, 263, 283, 292, 294, 300, 308, 312, 314, 339, 341, 349, 353, 360, 366, 370, 381, 385, 389, 399, 407, 413, 423, 428, 432, 443, 448, 451, 457, 470, 474, 478, 484, 494, 501, 516, 537, 543, 547, 556, 566, 588, 601, 617, 643, 657, 673, 756, 765], "ζ = 1/4*": [59, 62, 107, 136, 144, 151, 163, 165, 181, 185, 196, 206, 219, 222, 235, 242, 251, 259, 267, 277, 281, 288, 299, 306, 315, 323, 330, 342, 347, 349, 359, 365, 370, 378, 380, 394, 401, 409, 412, 423, 427, 433, 439, 445, 451, 455, 463, 469, 477, 487, 491, 502, 514, 528, 540, 547, 557, 567, 580, 605, 617, 640, 664, 674, 750, 756], "ζ = 1/2": [104, 111, 117, 118, 147, 154, 171, 178, 184, 190, 203, 206, 210, 227, 234, 245, 249, 255, 269, 276, 284, 292, 294, 301, 308, 319, 326, 338, 350, 351, 357, 364, 369, 371, 384, 396, 403, 406, 409, 420, 429, 431, 437, 447, 450, 452, 457, 461, 474, 488, 498, 501, 514, 516, 530, 546, 562, 566, 577, 606, 616, 637, 671, 671, 742, 752]}}, "density_of_states": {"bin_width_cm-1": 50, "percent_of_modes": [0, 1, 6, 9, 9, 9, 9, 11, 13, 10, 6, 6, 4, 3, 2, 1, 0]}, "mean_frequency_cm-1": 378, "mean_frequency_by_element_cm-1": {"Ti": 289, "O": 428}, "debye_temperature_of_the_mean_frequency_K": 724, "widest_gap_cm-1": 0, "zero_point_energy_meV_per_atom": 70.2, "vibrational_free_energy_meV_per_atom": {"50 K": 70, "100 K": 69, "200 K": 63, "298 K": 50, "600 K": -26, "1000 K": -182}, "vibrational_entropy_J_per_K_mol_atoms": {"50 K": 0.5, "100 K": 2.7, "200 K": 9.6, "298 K": 16.2, "600 K": 31.1, "1000 K": 43.2}, "isochoric_heat_capacity_J_per_K_mol_atoms": {"50 K": 1.4, "100 K": 5.9, "200 K": 14.3, "298 K": 18.7, "600 K": 23.1, "1000 K": 24.2}, "isochoric_specific_heat_at_298_K_J_per_g_K": 0.679, "mean_on_site_force_constant_N_per_m": {"Ti": 292, "O": 194}, "rms_displacement_along_one_axis_at_298_K_Å": {"Ti": 0.066, "O": 0.075}, "rms_displacement_along_one_axis_at_0_K_Å": {"Ti": 0.04, "O": 0.054}, "rms_displacement_by_axis_at_298_K_Å": {"Ti": {"a": 0.065, "b": 0.067, "c": 0.066}, "O": {"a": 0.075, "b": 0.075, "c": 0.076}}}, "measured": ["Measured on Ti4O7 (P-1): heat capacity 49.83 cal/(mol K) (298 K).", "Measured on Ti4O7 (P-1): heat capacity 215.87 J/(mol K) (298 K).", "Measured on Ti4O7 (P-1): standard entropy 198.74 J/(mol K) (298 K).", "Measured on Ti4O7 (P-1): standard entropy 47.5 cal/(mol K) (298.15 K, emf).", "Measured on Ti4O7 (P-1): standard entropy 18.1 J/(K·mol of atoms) (298.15 K, emf)."], "ground_state": {"method": "r²SCAN+U", "program": "dft", "energy_above_hull_meV_per_atom": 4, "magnetic_order": "antiferromagnetic"}, "notes_on_the_results": {"notes": ["The zone's boundary is listed only where a wave doubles the cell. The softest mode there has 79% of its kinetic energy on Ti and 21% on O, and moves the atoms mostly along c. Ti moves furthest.", "The spectrum has no gap wider than 6 cm⁻¹.", "The forces are those of its calculated antiferromagnetic order at 0 K.", "Its d or f orbitals are ordered, and how its modes split depends on which of their states the search found.", "The remaining notes are on the crystal's structure and ground state.", "The crystal's relaxation began in space group P-1 with 22 atoms in the primitive cell, and didn't keep that symmetry.", "Learned potentials relaxed some other structures of this formula and put them higher, and DFT didn't calculate them, so one may still be lower."]}, "run_times": {"this_property": ["r²SCAN+U single point, 199 runs (44 atoms, 144 k-points, spin-polarised): 3.5 to 10 min each on 16 vCPUs, summing to 16 h.", "r²SCAN+U single point, 396 runs (88 atoms, 72 k-points, spin-polarised): 4.4 to 12 min each on 32 vCPUs, summing to 42 h.", "PBEsol+U single point, 3 runs (44 atoms, spin-polarised): from 23 s (24 k-points) to 2.0 min (96 k-points) on 16 vCPUs (AMD EPYC), summing to 3.3 min.", "PBEsol+U search for the lowest filling of the orbitals (44 atoms, 8 k-points, spin-polarised, light settings): 1.7 min on 16 vCPUs (AMD EPYC).", "PBEsol+U relaxation (44 atoms, 24 k-points, spin-polarised, 8 steps): 66 s on 16 vCPUs (AMD EPYC).", "PBEsol+U single point with band energies, 2 runs (44 atoms, 96 k-points, spin-polarised): 2.4 min (bands at 45 k-points) and 3.5 min (bands at 93 k-points) on 16 vCPUs (AMD EPYC).", "PBEsol+U DFPT permittivity and Born charges with their ground state (44 atoms, 40 k-points, 48-point k-mesh for the field's response in a reduced basis, spin-polarised): 11 min on 32 vCPUs (AMD EPYC).", "phonopy, phonon spectrum and thermal properties from given force constants (22 atoms): 11 s on 4 vCPUs (AMD EPYC).", "phonopy, phonon density of states from given force constants (22 atoms): 5 s on 4 vCPUs (AMD EPYC).", "phonopy, phonon dispersion from given force constants (22 atoms): 2 s on 4 vCPUs (AMD EPYC).", "Together these used 1612 vCPU-hours."]}}